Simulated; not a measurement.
{"formula": "Pb3Bi2S6", "space_group": "Cmcm", "property": "the elastic constants, and the bulk, shear and Young's moduli, in a hybrid", "method": {"name": "small strains in a hybrid, starting from the crystal as relaxed in B3LYP", "program": "dft", "run_in": "B3LYP", "as_run": ["There are no elastic constants in B3LYP. A strained cell's energy doesn't fit a stress that is linear in the strain, as happens near an instability. That was in r²SCAN at B3LYP's lattice, where the cells are first relaxed, so none was run in B3LYP."], "in_general": "The crystal is strained slightly along each independent direction, in the hybrid that relaxed it and its own magnetic order. Each cell's atoms are relaxed on a coarse k-mesh, and r²SCAN's change of stress on a fine one corrects for that, except in a magnetic or correlated insulator, or where a strain nearly closes r²SCAN's gap. The moduli are Hill's means at 0 K. The DFT code relaxes the crystal and each strained cell's atoms, and gives the stresses. Our own scripts combine them and fit the constants.", "caveats": ["The real crystal has Pb and Bi mixed almost equally on two sites. This is an ordered model of it, with Bi on the one that it seems to prefer."]}, "values": {"bulk_modulus_in_GPa": null, "shear_modulus_in_GPa": null, "Young's_modulus_in_GPa": null}, "structure": {"cell": {"a": 4.185, "b": 13.953, "c": 21.158}, "sites": [["Pb", "4c", 0, 0.1994, 0.25], ["Bi", "8f", 0, 0.0861, 0.6311], ["Pb", "8f", 0, 0.3607, 0.5507], ["S", "4a", 0, 0, 0], ["S", "4c", 0, 0.8344, 0.25], ["S", "8f", 0, 0.2692, 0.1069], ["S", "8f", 0, 0.4618, 0.6618]], "relaxed_in": "B3LYP", "starting_structure": "a guess, made by exchanging Pb and Bi on two sites of an entry of the Crystallography Open Database"}, "notes_on_the_results": {"notes": ["There are no elastic constants in B3LYP. A strained cell's energy doesn't fit a stress that is linear in the strain, as happens near an instability. That was in r²SCAN at B3LYP's lattice, where the cells are first relaxed, so none was run in B3LYP."]}, "run_times": {"this_calculation": ["r²SCAN relaxation in a fixed cell for the elastic constants, 7 runs (22 atoms, 40 k-points): from 29 s to 98 s (both of those: 9 steps) on 16 vCPUs, summing to 5.7 min."]}}